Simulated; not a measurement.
{"formula": "SnS2", "space_group": "P-3m1", "property": "point defect", "of": {"defect": "Al on Sn's site"}, "method": {"name": "r²SCAN+rVV10 supercell at one k-point, searched from several starting structures in PBEsol, corrected for its size, and set against HSE06's band edges, with the energies of the states that are stable or nearly so from a larger supercell of 108 atoms", "program": "VASP 6.6.1, with our DFT code for the band edges and the permittivity, and pydefect 0.10.1 for the correction", "known_error": "Twenty-four acceptors' levels were 0.26 eV from measured ones on average, and mostly too deep, and localised holes were up to 0.8 eV too deep; formation energies were 0.5 eV off for Schottky and Frenkel pairs, nearly all in halides, and a like calculation of neutral oxygen vacancies was 0.8 eV off; those tests had no larger supercell, with which 21 acceptors' error fell from 0.22 to 0.16 eV."}, "notes": ["Charges from +1 to −1 were calculated, in a supercell of 54 atoms whose images lie 11.0 Å apart. There, at one mean-value k-point, away from Γ, VASP relaxed ten defect structures with PBEsol, and then, with r²SCAN+rVV10, the best at each charge that the defect held. A relaxation stops, often at its first step in the second functional, once it is predicted to gain under 4 meV more in the first or 8 meV in the second, and that gain is counted. One that runs out of steps may have up to 50 meV left. The size correction (after Kumagai and Oba) uses a static permittivity of 5.6 to 17.0 by axis.", "This Al has no valence electron left to give once the defect's charge is −1, so at +1 the further holes are on the host's atoms, some of which may have formed a new bond. Only the nearest neighbours are listed, so longer bonds may be left out.", "The remaining notes are on the crystal's structure and ground state.", "The gap in r²SCAN+rVV10 is typically 20 to 30% too narrow, by our tests."], "caution": "Some of these results are doubtful; see the notes after them.", "structure": {"cell": {"a": 3.661, "c": 5.965}, "sites": [["Sn", "1a", 0, 0, 0], ["S", "2d", "1/3", "2/3", 0.2455]], "relaxed_in": "r²SCAN+rVV10", "starting_structure": "a calculated one from the Materials Project"}, "values": {"host_band_gap_eV": 2.32, "stable_charges": null, "transition_levels": [{"charges": "0/-1", "above_valence_band_eV": null, "below_conduction_band_eV": null}], "formation_energy_with_fermi_level_at_valence_band_top_eV": {"0": null, "-1": 1.87}, "formation_energy_with_fermi_level_in_mid_gap_eV": 0.71, "growth_for_these_energies": {"favours_the_defect": "most", "chemical_potentials_from_elements_at_0_K_eV": {"Al": -3.15, "Sn": -1.56}, "in_equilibrium_with": ["elemental S", "solid Al₂S₃ from the Materials Project"]}, "unpaired_electrons": {"0": 1, "-1": 0}}, "ground_state": {"method": "r²SCAN+rVV10", "program": "our DFT code", "energy_above_hull_meV_per_atom": 0, "magnetic_order": "none"}, "notes_on_the_results": {"notes": ["Aligned by the mean electrostatic potential, HSE06's valence-band top lies 0.39 eV below r²SCAN+rVV10's, and its conduction-band bottom 0.19 eV above r²SCAN+rVV10's, whose gap is 1.74 eV with the supercell's settings. These values leave out spin–orbit coupling, which hardly changes the ground state's gap. Unless it is said below, a deep level stays put while those edges move, so its depth changes by that edge's shift.", "With r²SCAN+rVV10, VASP also relaxed the states that are stable or nearly so in a larger supercell, of 108 atoms whose images lie 14.0 Å apart, and corrected them likewise. That changed their energies by −0.10 eV at +1, −0.03 eV at 0, +0.05 eV at 0 with the hole trapped and −0.06 eV at −1. The results include those changes, while the structures, the relaxation that follows a capture and any other state's energy are the first cell's. Counting from the valence-band top, the first cell alone gave (+1/−1) at 0.77 eV. Not all of that is settled.", "At a charge of −1, it has 6 S at 2.46 to 2.49 Å, where Sn had 6 S at 2.57 Å. At a charge of +1, it has 6 S at 2.36 to 2.50 Å, where Sn had 6 S at 2.57 Å, and 2 S atoms have moved 0.8 Å off their sites.", "The following capture's numbers are only for information, and aren't settled, since the energy of one of its two charges isn't. At a charge of 0 the defect can capture an electron from the conduction-band bottom, which frees 1.73 eV. The atoms then move, by 3.1 amu^½ Å in mass-weighted distance, and give 0.64 eV to phonons, so the emission peaks at 1.09 eV. Of that relaxation, 0.15 eV is the correction for the cell's size, mostly for the ions' polarisation beyond it. The motion and its forces are only those within the cell. By the forces that set off that motion, the phonons' mean energy is 31 meV, and so the Huang–Rhys factor is 21. That makes the band 0.33 eV wide at half its height in the cold, and 0.45 eV at 300 K. The two states' parabolas cross 0.46 eV up, which is the classical barrier to capture without light. Any error in HSE06's gap passes into these energies. This capture is at the level (0/−1), 0.59 eV above the valence-band top and 1.73 eV below the conduction-band bottom. That isn't among the levels above, since the state at a charge of 0 misses being stable by 0.19 eV where it comes nearest. In that state the hole traps itself. It is shared by two S, which close from 3.48 to 3.14 Å and hold 41% of its orbital each.", "The charge 0 misses being stable by 0.20 eV. But its hole is taken to move with the valence-band top from r²SCAN to HSE06, which adds 0.39 eV, while those at +1 aren't, in much the same structure. So it may be stable, and its energy and levels aren't settled. Whether a charge more positive than 0 is stable isn't known, since that turns on an energy that this method can't give.", "These numbers aren't settled, and are only for information. The charges that came out stable are +1 and −1. With the Fermi level at the valence-band top, the formation energy came out at 0.29 eV at a charge of +1 and 1.28 eV at 0. A localised carrier's energy is from an orbital of the distorted cell without it, and moves with its band edge from r²SCAN to HSE06. Counted from the valence-band top, the runs put the level (+1/−1) at 0.79 eV.", "With the Fermi level less than 0.45 eV below the conduction-band bottom its energy is below zero, so it would form until it had pushed the Fermi level back."]}, "run_times": {"this_property": ["Our DFT code, r²SCAN single point, 2 runs (3 atoms): 4 s (196 k-points) and 5 s (700 k-points) on 4 vCPUs (AMD EPYC).", "Our DFT code, r²SCAN single point with band energies, 4 runs (3 atoms): from 3 s (196 k-points, bands at 32 k-points) to 4 s (288 k-points, bands at 4 k-points) on 4 vCPUs (AMD EPYC), summing to 15 s.", "Our DFT code, HSE06 single point with band energies (3 atoms, 196 k-points, bands at 6 k-points): 25 s on 16 vCPUs (AMD EPYC).", "Our DFT code, r²SCAN DFPT Γ-point phonons, permittivity and Born charges with their ground state (3 atoms, 243 k-points, 243-point k-mesh for the density and further k-points of its own for the field's response): 14 s on 4 vCPUs (AMD EPYC).", "pydefect, finite-size charge corrections, 17 runs: 2 to 3 s each on 4 vCPUs (AMD EPYC), summing to 42 s.", "Its runs, timed or not, include those on the perfect crystal, and any on an element, but not those behind its hull of competing phases."]}}